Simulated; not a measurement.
{"formula": "Ag5Zn6Ga", "space_group": "Immm", "property": "electric field gradients and quadrupole couplings", "method": {"name": "r²SCAN", "program": "dft", "known_error": "In our tests on 74 crystals, 83 quadrupole couplings of various elements lay typically 10% from the measured ones, and within 25% four times in five, though small ones can be far off."}, "notes": ["The gradients are for atoms at rest. Vzz is the tensor's principal value of largest size. A coupling is the size of eQVzz/h, for the isotope's tabulated quadrupole moment Q (Stone, IAEA, INDC(NDS)-0833, 2021). A site's number counts its element's sites in the structure's order."], "caution": "Some of these results are doubtful; see the notes after them.", "values": {"sites": {"Ag1": {"Vzz_1e21_V_per_m2": 3.45, "asymmetry": 0.11}, "Ag2": {"Vzz_1e21_V_per_m2": 1.74, "asymmetry": 0.1}, "Ag3": {"Vzz_1e21_V_per_m2": 2.99, "asymmetry": 0.31}, "Zn1": {"Vzz_1e21_V_per_m2": -0.9, "asymmetry": 0.58, "isotope": "67Zn", "quadrupole_coupling_size_MHz": 2.66, "highest_NQR_line_MHz": 0.754}, "Zn2": {"Vzz_1e21_V_per_m2": 0.79, "asymmetry": 0.16, "isotope": "67Zn", "quadrupole_coupling_size_MHz": 2.32, "highest_NQR_line_MHz": 0.693}, "Ga": {"Vzz_1e21_V_per_m2": -1.73, "asymmetry": 0.67, "Vzz_axis": "along a", "isotope": "69Ga", "quadrupole_coupling_size_MHz": 7.17, "highest_NQR_line_MHz": 3.84}}}, "structure": {"cell": {"a": 4.103, "b": 7.309, "c": 12.42}, "sites": [["Ag", "2a", 0, 0, 0], ["Ag", "4i", 0, 0, 0.3313], ["Ag", "4j", 0.5, 0, 0.1643], ["Zn", "4h", 0, 0.2454, 0.5], ["Zn", "8l", 0, 0.2518, 0.1658], ["Ga", "2d", 0.5, 0, 0.5]], "relaxed_in": "r²SCAN", "starting_structure": "a calculated one from the Alexandria database"}, "ground_state": {"method": "r²SCAN", "program": "dft", "energy_above_hull_meV_per_atom": 42, "magnetic_order": "none"}, "notes_on_the_results": {"notes": ["At Ga, a coarser mesh of k-points changes the gradient by 18%.", "By Löwdin's projections, Ga's p orbital along the axis of Vzz holds 1.13 electrons, and the two across it 1.12 each on average. These counts move charge from anions to cations, so they compare only between sites with like neighbours, and to about 0.03 electron. In our tests an imbalance of under 0.2 electron followed the gradient poorly.", "At Ag1, Ag2, Ag3, Zn1 and Zn2, a coarser mesh of k-points may change the gradient by up to a quarter, or by 0.04 × 10²¹ V/m² where it is small.", "The remaining notes are on the crystal's structure and ground state.", "The crystal's relaxation began in space group C2/m with 12 atoms in the primitive cell, and ended within 0.03 Å of the higher symmetry of space group Immm."]}, "run_times": {"this_property": ["r²SCAN single point with electric field gradients (12 atoms, 1,080 k-points): 21 s on 16 vCPUs (AMD EPYC).", "r²SCAN single point with electric field gradients (12 atoms, 480 k-points): 43 s on 4 vCPUs (Intel Xeon).", "r²SCAN single point (12 atoms, 480 k-points): 67 s on 4 vCPUs (Intel Xeon).", "Together these used 13 vCPU-minutes."]}}